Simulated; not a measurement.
{"formula": "CoAsTe", "space_group": "Pbca", "property": "spin–orbit splittings at the band edges", "method": {"name": "r²SCAN with spin–orbit coupling", "program": "dft", "known_error": "In our tests on 11 semiconductors with no atom heavier than tellurium, r²SCAN's split-off energies were typically 5% under the measured ones (in Carrier and Wei, arXiv:cond-mat/0403409), while its gaps are usually too narrow, and its spin splittings have had only one test against measurement (Sakano et al., arXiv:1205.3005)."}, "notes": ["The bands, and so the gap, were made self-consistent with spin–orbit coupling, with no atom moved.", "The crystal has an inversion, which with time reversal keeps every level twofold, so no band's spins are split.", "Coordinates of k are in the reciprocal axes of the conventional cell."], "caution": "The crystal's structure or ground state is in some doubt; see the notes after the results.", "values": {"r²SCAN_gap_without_the_coupling_eV": 0.22, "r²SCAN_gap_with_the_coupling_eV": 0.24, "valence_top_at": "near k = (0, 0.27, 0.29)", "conduction_bottom_at": "Γ", "valence_spin_splitting_meV": 0, "valence_spin_splitting_coefficient_α_eV_Å": 0, "conduction_spin_splitting_meV": 0, "conduction_spin_splitting_coefficient_α_eV_Å": 0}, "structure": {"cell": {"a": 5.985, "b": 6.1, "c": 11.956}, "sites": [["Co", "8c", 0.0103, 0.1713, 0.1207], ["As", "8c", 0.1382, 0.6772, 0.5618], ["Te", "8c", 0.1208, 0.0552, 0.3214]], "relaxed_in": "r²SCAN", "starting_structure": "a guess, made by putting other elements into another crystal's structure, and relaxing or resizing it with learned potentials"}, "ground_state": {"method": "r²SCAN", "program": "dft", "energy_above_hull_meV_per_atom": 0, "magnetic_order": "none"}, "notes_on_the_results": {"notes": ["Without the coupling, neither edge is a threefold level that lies clear of the other bands, so no split-off energy is given.", "The remaining notes are on the crystal's structure and ground state.", "The ground state's band edges weren't searched for again with spin–orbit coupling, so its gap with that may be too wide.", "In r²SCAN, a gap as narrow as this crystal's is often half the real one, or less."]}, "run_times": {"this_property": ["r²SCAN+SOC single point with band energies (24 atoms, 48 k-points, with a search for the band edges over many further k-points): 27 s on 16 vCPUs (AMD EPYC)."]}}